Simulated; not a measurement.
{"formula": "Ca4Al6WO16", "space_group": "I-43m", "property": "formation and cohesive energy", "units": {"formation energy": "eV per atom", "cohesive energy": "eV per atom"}, "notes": ["These energies are for 0 K, without zero-point motion, and without spin–orbit coupling unless their method names it.", "The starting structure is a calculated one from the Materials Project, with 27 atoms in the primitive cell.", "The ground states with a U are in PBE+U (U = 6.2 eV on W).", "A method without structure_from relaxed the crystal itself. Its time sums all of its runs on this crystal, with any search of magnetic orders. A method with structure_from starts from that ground state, whose runs its time leaves out, and so does one with relaxed_again_from, which then relaxes the crystal by its own method. Runs on elements and free atoms, which many crystals share, are mostly left out too. Machines differ, so like runs' times can differ severalfold. K-points are counted before symmetry."], "caution": "Some of these results are doubtful; see the notes after them.", "calculated": {"the local density approximation": [{"method": "LDA", "program": "our DFT code", "notes": ["Its PAW files were made for PBE, and in tests two programs' LDA formation energies typically differed by 0.01 eV per atom, and by 0.02 in oxides."], "values": {"formation energy": -3.215}, "vCPU_hours": 0.11, "longest_run": "Our DFT code, LDA single point with band energies (27 atoms, 3×3×3 k-mesh, bands at 22 k-points): 29 s on 4 vCPUs (AMD EPYC)"}], "GGAs": [{"method": "BLYP", "program": "our DFT code", "values": {"formation energy": -3.198}, "vCPU_hours": 0.12, "longest_run": "Our DFT code, BLYP single point with band energies (27 atoms, 3×3×3 k-mesh, bands at 22 k-points): 25 s on 4 vCPUs (AMD EPYC)"}, {"method": "PBE", "program": "our DFT code", "values": {"formation energy": -2.931}, "vCPU_hours": 0.12, "longest_run": "Our DFT code, PBE single point with band energies (27 atoms, 3×3×3 k-mesh, bands at 22 k-points): 27 s on 4 vCPUs (AMD EPYC)"}, {"method": "PBEsol", "program": "our DFT code", "values": {"formation energy": -2.955}, "vCPU_hours": 0.12, "longest_run": "Our DFT code, PBEsol single point with band energies (27 atoms, 3×3×3 k-mesh, bands at 22 k-points): 30 s on 4 vCPUs (AMD EPYC)"}, {"method": "revPBE", "program": "our DFT code", "values": {"formation energy": -2.81}, "vCPU_hours": 0.12, "longest_run": "Our DFT code, revPBE single point with band energies (27 atoms, 3×3×3 k-mesh, bands at 22 k-points): 33 s on 4 vCPUs (AMD EPYC)"}, {"method": "RPBE", "program": "our DFT code", "values": {"formation energy": -2.806}, "vCPU_hours": 0.12, "longest_run": "Our DFT code, RPBE single point with band energies (27 atoms, 3×3×3 k-mesh, bands at 22 k-points): 25 s on 4 vCPUs (AMD EPYC)"}], "GGAs with dispersion forces": [{"method": "BEEF-vdW", "program": "VASP 6.6.1", "values": {"formation energy": -3.002}}, {"method": "optB86b-vdW", "program": "VASP 6.6.1", "values": {"formation energy": -3.082}}, {"method": "optB88-vdW", "program": "VASP 6.6.1", "values": {"formation energy": -3.209}}, {"method": "PBE+D3", "program": "our DFT code", "caution": "Some of these results are doubtful; see the notes after them.", "values": {"formation energy": -2.954}, "vCPU_hours": 0.12, "longest_run": "Our DFT code, PBE+D3 single point with band energies (27 atoms, 3×3×3 k-mesh, bands at 22 k-points): 24 s on 4 vCPUs (AMD EPYC)"}, {"method": "rev-vdW-DF2", "program": "VASP 6.6.1", "values": {"formation energy": -3.083}}, {"method": "revPBE+D3", "program": "our DFT code", "caution": "Some of these results are doubtful; see the notes after them.", "values": {"formation energy": -2.856}, "vCPU_hours": 0.12, "longest_run": "Our DFT code, revPBE+D3 single point with band energies (27 atoms, 3×3×3 k-mesh, bands at 22 k-points): 30 s on 4 vCPUs (AMD EPYC)"}, {"method": "rVV10", "program": "VASP 6.6.1", "values": {"formation energy": -3.113}}, {"method": "vdW-DF-cx", "program": "VASP 6.6.1", "values": {"formation energy": -3.008}}, {"method": "vdW-DF2", "program": "VASP 6.6.1", "values": {"formation energy": -3.352}}, {"method": "vdW-DF3-opt2", "program": "VASP 6.6.1", "values": {"formation energy": -3.109}}], "meta-GGAs": [{"method": "LAK", "program": "VASP 6.6.1", "values": {"formation energy": -3.204}}, {"method": "MS2", "program": "VASP 6.6.1", "values": {"formation energy": -3.002}}, {"method": "revTPSS", "program": "VASP 6.6.1", "notes": ["In our tests this functional took one or more elements, which it isn't run on, to energies that seem too low by over 0.1 eV per atom. A compound could do the same."], "values": {"formation energy": -2.929}}, {"method": "r²SCAN", "program": "our DFT code", "values": {"formation energy": -3.174, "cohesive energy": 6.26}, "vCPU_hours": 0.17, "longest_run": "Our DFT code, r²SCAN single point (27 atoms, 3×3×3 k-mesh, spin-polarised): 25 s on 4 vCPUs (AMD EPYC)"}, {"method": "r²SCAN", "program": "VASP 6.6.1", "values": {"formation energy": -3.186, "cohesive energy": 6.25}}, {"method": "r²SCAN+D3", "program": "our DFT code", "caution": "Some of these results are doubtful; see the notes after them.", "values": {"formation energy": -3.188}, "vCPU_hours": 0.13, "longest_run": "Our DFT code, r²SCAN+D3 single point (27 atoms, 5×5×5 k-mesh): 24 s on 4 vCPUs (AMD EPYC)"}, {"method": "r²SCAN+D4", "program": "our DFT code", "values": {"formation energy": -3.2}, "vCPU_hours": 0.14, "longest_run": "Our DFT code, r²SCAN+D4 relaxation (27 atoms, 3×3×3 k-mesh, 5 steps): 25 s on 4 vCPUs (AMD EPYC)"}, {"method": "r²SCAN+rVV10", "program": "our DFT code", "values": {"formation energy": -3.191, "cohesive energy": 6.35}, "vCPU_hours": 0.2, "longest_run": "Our DFT code, r²SCAN+rVV10 single point (27 atoms, 3×3×3 k-mesh, spin-polarised): 28 s on 4 vCPUs (AMD EPYC)"}, {"method": "SCAN", "program": "VASP 6.6.1", "values": {"formation energy": -3.206}}, {"method": "r²SCAN+rVV10, corrected for spin–orbit coupling", "program": "our DFT code", "structure_from": "r²SCAN+rVV10", "spin_orbit_shift_from": {"formation energy": "r²SCAN+rVV10+SOC in our DFT code"}, "values": {"formation energy": -3.189}, "vCPU_hours": 0.053, "longest_run": "Our DFT code, r²SCAN+rVV10+SOC single point with band energies (27 atoms, 3×3×3 k-mesh, bands at 7 k-points): 12 s on 16 vCPUs (AMD EPYC)"}, {"method": "r²SCAN, corrected for spin–orbit coupling", "program": "our DFT code", "structure_from": "r²SCAN", "spin_orbit_shift_from": {"formation energy": "r²SCAN+SOC in our DFT code"}, "values": {"formation energy": -3.172}, "vCPU_hours": 0.053, "longest_run": "Our DFT code, r²SCAN+SOC single point with band energies (27 atoms, 3×3×3 k-mesh, bands at 7 k-points): 12 s on 16 vCPUs (AMD EPYC)"}], "functionals with a Hubbard U": [{"method": "PBE+U", "program": "our DFT code", "is_fitted_to_such_measurements": true, "notes": ["The reference energies of O₂, F₂, Cl₂ and each metal with a U, and most values of U, were fitted to measured formation enthalpies, which may have included this crystal's."], "values": {"formation energy": -3.183}, "vCPU_hours": 0.15, "longest_run": "Our DFT code, PBE+U single point with band energies (27 atoms, 5×5×5 k-mesh, bands at 22 k-points): 36 s on 4 vCPUs (AMD EPYC)"}], "hybrid functionals": [{"method": "B3LYP", "program": "our DFT code", "values": {"formation energy": -3.317}, "vCPU_hours": 0.39, "longest_run": "Our DFT code, B3LYP relaxation (27 atoms, 2×2×2 k-mesh, 5 steps): 26 s on 16 vCPUs (Intel Xeon)"}, {"method": "HSE06", "program": "our DFT code", "values": {"formation energy": -3.029}, "vCPU_hours": 0.45, "longest_run": "Our DFT code, HSE06 relaxation (27 atoms, 2×2×2 k-mesh, 5 steps): 27 s on 16 vCPUs (AMD EPYC)"}, {"method": "HSE06+D3", "program": "our DFT code", "caution": "Some of these results are doubtful; see the notes after them.", "values": {"formation energy": -3.04}, "vCPU_hours": 0.36, "longest_run": "Our DFT code, r²SCAN+rVV10 single point (27 atoms, 3×3×3 k-mesh, spin-polarised): 28 s on 4 vCPUs (AMD EPYC)"}, {"method": "HSEsol", "program": "our DFT code", "values": {"formation energy": -3.073}, "vCPU_hours": 0.57, "longest_run": "Our DFT code, HSEsol relaxation (27 atoms, 2×2×2 k-mesh, 4 steps): 46 s on 16 vCPUs (AMD EPYC)"}, {"method": "PBE0", "program": "our DFT code", "values": {"formation energy": -3.044}, "vCPU_hours": 0.49, "longest_run": "Our DFT code, PBE0 relaxation (27 atoms, 2×2×2 k-mesh, 5 steps): 39 s on 16 vCPUs (AMD EPYC)"}, {"method": "r²SCAN0", "program": "our DFT code", "values": {"formation energy": -3.206}, "vCPU_hours": 0.43, "longest_run": "Our DFT code, r²SCAN single point (27 atoms, 5×5×5 k-mesh): 27 s on 4 vCPUs (AMD EPYC)"}, {"method": "r²SCANh", "program": "our DFT code", "values": {"formation energy": -3.187}, "vCPU_hours": 0.29, "longest_run": "Our DFT code, r²SCAN single point (27 atoms, 3×3×3 k-mesh, spin-polarised): 25 s on 4 vCPUs (AMD EPYC)"}, {"method": "HSE06, corrected for spin–orbit coupling", "program": "our DFT code", "structure_from": "HSE06", "spin_orbit_shift_from": {"formation energy": "r²SCAN+SOC in our DFT code"}, "values": {"formation energy": -3.027}, "vCPU_hours": 0.46, "longest_run": "Our DFT code, HSE06+SOC single point (27 atoms, 2×2×2 k-mesh): 80 s on 16 vCPUs (Intel Xeon)"}]}, "without_a_value": [{"methods": ["AM05 in VASP"], "why": "It ran, and gave no value of this that we count. Its report says: Elemental O couldn't be calculated in AM05, so there is no formation energy."}, {"methods": ["OFR2 in VASP"], "why": "Our set-up doesn't run it."}], "notes_on_the_results": {"notes_on_several_methods": [{"methods": ["PBE+D3", "revPBE+D3", "r²SCAN+D3", "HSE06+D3"], "note": "D3's coefficients change steeply with this crystal's size, which may have given it a false cell, energy, modulus or magnetic order."}]}}